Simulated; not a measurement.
{"formula": "Ba2GeSe5", "space_group": "P2_1/c", "property": "relaxed structure and formation energy", "method": {"name": "r²SCAN+rVV10", "program": "dft"}, "notes": ["A learned potential took the relaxation's first steps, and DFT finished it. No distortion of lower symmetry was looked for, except any that an order of spins or orbitals brings, so the crystal may be unstable against one.", "The hull is built from a list of measured and predicted phases of these elements, in the same method. Most of those were relaxed by a learned potential and then loosely by DFT, which in a few left the potential's cell as it was.", "A label such as Ba1 counts that element's sites, in the structure's order.", "The formation energy is relative to bcc Ba, diamond Ge and trigonal Se.", "Our list of phases has no other structure of this formula, so none was compared.", "The gap in r²SCAN+rVV10 is typically 20 to 30% too narrow, by our tests."], "values": {"formation_energy_eV_per_atom": -1.413, "energy_above_hull_meV_per_atom": 0, "cohesive_energy_eV_per_atom": 4.17, "band_gap_eV": 1.5, "gap_is_direct": true, "least_direct_gap_eV": 1.5, "density_g_per_cm3": 5.24, "volume_Å3_per_atom": 29.41, "magnetic_order": "none", "dimensions_of_bonding": 3, "is_polar": false, "nearest_neighbours_Å": {"Ge–Se": 2.35, "Se–Se": 2.38, "Ba–Se": 3.23}, "neighbours": {"Ba1": "9 Se at 3.27 to 3.72 Å [1 more Se at 4.30 Å]", "Ba2": "9 Se at 3.23 to 3.60 Å", "Ge": "4 Se (3 at 2.35 and 1 at 2.45 Å) [GeSe₄ tetrahedron, angles 99 to 121°]", "Se1": "1 Se at 2.38 Å and 4 Ba at 3.27 to 3.49 Å", "Se2": "1 Se at 2.38 Å, 1 Ge at 2.45 Å (Se–Se–Ge 92°) and 2 Ba at 3.41 and 3.51 Å", "Se3, Se4 and Se5": "1 Ge at 2.35 Å and 4 Ba at 3.23 to 3.72 Å"}, "shortest_distances_of_other_pairs_Å": {"Ba–Ge": 3.78}, "lowest_mixture_of_other_formulas": [{"formula": "Ba2GeSe4", "space_group": "P2_1/m", "share_of_atoms": 0.875, "formation_energy_eV_per_atom": -1.604, "structure_is_from": "the Materials Project"}, {"formula": "Se", "share_of_atoms": 0.125}], "energy_above_that_mixture_meV_per_atom": -10}, "structure": {"cell": {"a": 9.339, "b": 8.816, "c": 12.459, "beta": 113.45}, "sites": [["Ba", "4e", 0.035, 0.1241, 0.3441], ["Ba", "4e", 0.4244, 0.1349, 0.1748], ["Ge", "4e", 0.339, 0.7044, 0.9839], ["Se", "4e", 0.0599, 0.2418, 0.5998], ["Se", "4e", 0.1539, 0.5867, 0.4517], ["Se", "4e", 0.2707, 0.6294, 0.7884], ["Se", "4e", 0.2854, 0.5165, 0.0966], ["Se", "4e", 0.4158, 0.1854, 0.9082]], "relaxed_in": "r²SCAN+rVV10", "before_relaxation": {"source": "a guess, made by putting other elements into another crystal's structure, and relaxing or resizing it with learned potentials", "space_group": "P2_1/c", "cell": {"a": 9.429, "b": 8.927, "c": 12.554, "beta": 113.38}, "sites": [["Ba", "4e", 0.0327, 0.1256, 0.3456], ["Ba", "4e", 0.4259, 0.1346, 0.1765], ["Ge", "4e", 0.3363, 0.7036, 0.9828], ["Se", "4e", 0.0615, 0.242, 0.604], ["Se", "4e", 0.1524, 0.5895, 0.4489], ["Se", "4e", 0.2698, 0.6275, 0.7895], ["Se", "4e", 0.284, 0.5184, 0.0959], ["Se", "4e", 0.4216, 0.1869, 0.9115]]}}, "notes_on_the_results": {"notes": ["Through its 9 Se, Ba1 shares faces with 3 Ba, edges with 4 Ba and 2 Ge, and corners with 7 Ba and 2 Ge. Through its 9 Se, Ba2 shares faces with 4 Ba, edges with 3 Ba and 3 Ge, and corners with 7 Ba and 2 Ge. Through its 4 Se, Ge shares edges with 5 Ba, and corners with 4 Ba.", "The relaxed crystal is itself among the listed phases, one built by analogy with a form of Ba₂SnSe₅.", "No moments survive from a start with parallel spins.", "The band gap is direct, at the zone-boundary point k = (0.5, 0, 0). Here k is in the reciprocal axes of the conventional cell."], "on_the_method": {"known_error": "On compounds with a large volume per atom in our tests, it missed measured formation enthalpies by 0.06 eV per atom and volumes by 1.7% on average. Its competing phases and elements may have used any of our builds. Put on one zero, their energies agreed within 0.13 meV per atom in nine of ten, but about one magnetic run in fifty ended in another state."}}, "run_times": {"relaxation_and_ground_state": ["The learned potential PET-MAD, first guess at the structure, which DFT may not use (32 atoms): 15 s on 4 vCPUs (AMD EPYC).", "r²SCAN+rVV10 single point, 2 runs (32 atoms): 19 s (12 k-points, spin-polarised) and 19 s (48 k-points) on 16 vCPUs (AMD EPYC).", "r²SCAN+rVV10 relaxation (32 atoms, 12 k-points, 7 steps): 31 s on 16 vCPUs (AMD EPYC).", "r²SCAN+rVV10 single point with band energies, 2 runs (32 atoms, 12 k-points): 30 s (bands at 34 k-points) and 61 s (bands at 60 k-points) on 16 vCPUs (AMD EPYC).", "Together these used 44 vCPU-minutes."]}}